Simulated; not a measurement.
{"formula": "BaTe", "space_group": "Fm-3m", "property": "large polarons", "method": {"name": "r²SCAN+rVV10, by Fröhlich's model and Feynman's solution of it, from the band masses, the Born charges and the vibrations at Γ, with the response to a field in r²SCAN", "program": "dft", "known_error": "In our tests on six simple semiconductors and halides, the electrons' coupling lay within 20% of the value that follows from measurements in five (listed by Devreese, arXiv:cond-mat/0004497) and was half of it in CuCl (whose measured phonon we took from memory), and holes, edges of d or f bands and compounds of Pb, Bi or Po weren't tested."}, "notes": ["Spin–orbit coupling is left out. Where the edge is made of the p, d or f levels of Te, it can change a mass severalfold, and the other values change with the mass.", "Masses are in electron masses, at the polar phonons' energy from each band edge, and α is the Fröhlich coupling. The model leaves out short-range forces, which can trap a carrier whatever its α.", "The remaining notes are on the crystal's structure and ground state.", "The gap in r²SCAN+rVV10 is typically 20 to 30% too narrow, by our tests.", "With spin–orbit coupling a gap in r²SCAN+rVV10 is usually too narrow, so it needn't be nearer the real one than the gap without."], "values": {"electron_frohlich_coupling": 1.72, "electron_polaron_binding_meV": 31, "electron_polaron_mass_m_e": 0.54, "hole_frohlich_coupling": 2.08, "hole_polaron_binding_meV": 37, "hole_polaron_mass_m_e": 0.96, "mean_longitudinal_polar_phonon_meV": 17}, "structure": {"cell": {"a": 7.016}, "sites": [["Ba", "4a", 0, 0, 0], ["Te", "4b", 0.5, 0.5, 0.5]], "relaxed_in": "r²SCAN+rVV10", "starting_structure": "a measured one from the Crystallography Open Database"}, "ground_state": {"method": "r²SCAN+rVV10", "program": "dft", "energy_above_hull_meV_per_atom": 0, "magnetic_order": "none"}, "notes_on_the_results": {"notes": ["ε∞ is 5.37 and ε₀ is 11.1, and 1/ε∞ − 1/ε₀, as a mean over directions, is 0.0960. The longitudinal polar modes that screen most lie at about 17 meV.", "Electrons, at X: the conductivity mass is 0.37, and α uses ⟨√m⟩² = 0.41. Summed over the polar modes, α is 1.72, and with a mean phonon of 17 meV the length √(ħ/2mω) is 23.0 Å. The polaron is bound by 30.8 meV, and its mass is 0.54. With the band's anisotropy, the coupling is taken to add to the polaron's mass as α = 1.95 would in a round band. By direction and band, the masses run from about 0.27 to 1.2 or more, so one mass stands for them only roughly.", "Holes, at Γ: the conductivity mass is 0.63, and α uses ⟨√m⟩² = 0.60, over 3 bands. Summed over the polar modes, α is 2.08, and with a mean phonon of 17 meV the length √(ħ/2mω) is 19.1 Å. The polaron is bound by 37.3 meV, and its mass is 0.96. The bands' mixing, which is left out, would make the polaron heavier. By direction and band, the masses run from about 0.18 to 1.4 or more, so one mass stands for them only roughly."]}, "run_times": {"this_property": ["r²SCAN+rVV10 finite-difference Γ-point phonons with their ground state (2 atoms, 6×6×6 k-mesh): 25 s on 4 vCPUs (AMD EPYC).", "r²SCAN DFPT permittivity and Born charges with their ground state (2 atoms, 6×6×6 k-mesh, 6×6×6 k-mesh for the field's response in a reduced basis): 18 s on 4 vCPUs (AMD EPYC).", "r²SCAN+rVV10 single point with band energies, 2 runs (2 atoms, 5×5×5 k-mesh): 3 s (bands at 56 k-points) and 3 s (bands at 49 k-points) on 4 vCPUs (AMD EPYC).", "Together these used 3.3 vCPU-minutes."]}}